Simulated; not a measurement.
{"formula": "Mg2TaNi3Sb3", "space_group": "Cc", "property": "orbital make-up of the electronic states", "method": {"name": "r²SCAN, with Löwdin's projections of the states", "program": "our DFT code", "known_error": "In our tests on 61 crystals, our DFT code and VASP agreed within 0.05 eV on a centre and 1 point on a share nine times in ten, but another choice of orbitals often changes a share by 10 to 60% of itself, and typically moves a centre by 0.1 eV, or by 0.3 for an early metal's d and 0.7 for a metal's p."}, "notes": ["Our DFT code projects the states on free atoms' orbitals, made orthogonal by Löwdin's method, and our own script averages over energy, so counts and shares are approximate.", "A shell's centre is the mean energy of the middle 80% of its filled states, over all its element's atoms, and its marks are the means around their 10% and 90% points. Its count includes its share of the bonds, so a formally empty shell has one too.", "Energies are from the valence-band top, and states are counted down to −12 eV, or −17 for Ta 5d, Sb 5s and Sb 5p. A shell may have gaps between its marks, so its centre is a mean and needn't be a level. Weight in a distant band can pull a mark far out, and the centre too.", "The shares of the highest filled and the lowest empty state are means over any states that are degenerate with them. Those within 0.3 eV can differ, since a flatter band nearby can outweigh that state.", "The rest of the states lies in shells that aren't named, such as most elements' outer s, or in no orbital, as between the atoms. Most metals' empty p shells aren't projected on, so their neighbours' counts and shares take in part of that weight.", "These states are calculated without spin–orbit coupling, which would split Sb 5p and Ta 5d."], "caution": "The crystal's structure or ground state is in some doubt; see the notes after the results.", "structure": {"cell": {"a": 7.358, "b": 12.73, "c": 7.341, "beta": 109.46}, "sites": [["Mg", "4a", 0, 0.0835, 0], ["Mg", "4a", 0.0051, 0.2508, 0.5004], ["Ta", "4a", 0.0059, 0.4171, 0.0037], ["Ni", "4a", 0.3619, 0.4162, 0.121], ["Ni", "4a", 0.385, 0.2411, 0.6212], ["Ni", "4a", 0.3891, 0.0757, 0.1377], ["Sb", "4a", 0.2471, 0.0838, 0.7544], ["Sb", "4a", 0.2551, 0.2476, 0.2505], ["Sb", "4a", 0.2581, 0.4132, 0.7491]], "relaxed_in": "r²SCAN", "starting_structure": "a calculated one from the Open Quantum Materials Database"}, "values": {"filled_shells": {"Ta 5d": {"electrons_per_atom": 4.1, "centre_eV": -2.93, "lower_mark_eV": -6.4, "upper_mark_eV": -0.7}, "Ni 3d": {"electrons_per_atom": 9.0, "centre_eV": -2.5, "lower_mark_eV": -3.8, "upper_mark_eV": -1.4}, "Sb 5s": {"electrons_per_atom": 1.6, "centre_eV": -10.38, "lower_mark_eV": -11.4, "upper_mark_eV": -6.4}, "Sb 5p": {"electrons_per_atom": 4.1, "centre_eV": -3.91, "lower_mark_eV": -6.1, "upper_mark_eV": -1.2}}, "shares_within_0.3_eV_of_the_valence_band_top_percent": {"Ta 5d": 39, "Ni 3d": 27, "Sb 5p": 22, "Sb 5s": 1, "the rest": 12}, "shares_within_0.3_eV_of_the_conduction_band_bottom_percent": {"Ta 5d": 35, "Ni 3d": 34, "Sb 5p": 17, "Sb 5s": 3, "the rest": 11}, "shares_of_the_highest_filled_state_percent": {"Ta 5d": 56, "Ni 3d": 22, "Sb 5p": 10, "the rest": 12}, "shares_of_the_lowest_empty_state_percent": {"Ni 3d": 38, "Ta 5d": 31, "Sb 5p": 14, "Sb 5s": 4, "the rest": 12}}, "ground_state": {"method": "r²SCAN", "program": "our DFT code", "energy_above_hull_meV_per_atom": 0, "magnetic_order": "none"}, "notes_on_the_results": {"notes": ["The remaining notes are on the crystal's structure and ground state.", "Without spin–orbit coupling, a narrow gap in r²SCAN of a compound of Sb, Te, Hg or Tl can be too wide as well as too narrow."]}, "run_times": {"this_property": ["Our DFT code, r²SCAN single point with density of states (18 atoms, 5×5×5 k-mesh, 648-point k-mesh for the density of states): 2.6 min on 16 vCPUs (AMD EPYC)."]}}